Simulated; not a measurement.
{"formula": "C33H34BLiN2O6", "space_group": "P1", "property": "refractive index and optical absorption", "method": {"name": "r²SCAN+rVV10 by independent particles, moved to HSE06's gap, without excitons, local fields, phonons or spin–orbit coupling", "program": "dft", "known_error": "In our tests on 54 crystals with direct gaps over 1.2 eV, it missed the refractive index measured below the gap by 3% on average, while Abbe numbers were about a quarter too high, and absorption near the edge was often only half the measured."}, "notes": ["Local fields would lower the index and the absorption most for light polarised perpendicular to its chains.", "Coordinates of k are in the reciprocal axes of the conventional cell.", "The remaining notes are on the crystal's structure and ground state.", "The gap in r²SCAN+rVV10 is typically 20 to 30% too narrow, by our tests."], "structure": {"cell": {"a": 6.158, "b": 11.182, "c": 11.245, "alpha": 112.15, "beta": 98.56, "gamma": 94.01}, "sites": [["Li", "1a", 0.0008, 0.0046, -0.0051], ["B", "1a", 0.3647, 0.9485, 0.1723], ["C", "1a", 0.0266, 0.0107, 0.5839], ["C", "1a", 0.0194, 0.4308, 0.1713], ["C", "1a", 0.0167, 0.462, 0.7269], ["C", "1a", 0.0407, 0.7928, 0.0859], ["C", "1a", 0.0342, 0.679, 0.9592], ["C", "1a", 0.1112, 0.8578, 0.337], ["C", "1a", 0.1834, 0.7801, 0.2074], ["C", "1a", 0.1962, 0.6421, 0.1983], ["C", "1a", 0.2304, 0.9651, 0.5718], ["C", "1a", 0.2255, 0.3917, 0.1953], ["C", "1a", 0.2106, 0.5498, 0.785], ["C", "1a", 0.2198, 0.6581, 0.9002], ["C", "1a", 0.2715, 0.8898, 0.4499], ["C", "1a", 0.2995, 0.1624, 0.3871], ["C", "1a", 0.3683, 0.3041, 0.8733], ["C", "1a", 0.3858, 0.1046, 0.9117], ["C", "1a", 0.4019, 0.6019, 0.2205], ["C", "1a", 0.4163, 0.4779, 0.2199], ["C", "1a", 0.391, 0.2886, 0.4729], ["C", "1a", 0.4064, 0.0941, 0.2863], ["C", "1a", 0.5918, 0.7043, 0.5969], ["C", "1a", 0.5993, 0.1579, 0.2739], ["C", "1a", 0.5886, 0.348, 0.4606], ["C", "1a", 0.6757, 0.0749, 0.1555], ["C", "1a", 0.6934, 0.1869, 0.839], ["C", "1a", 0.696, 0.2828, 0.3596], ["C", "1a", 0.8644, 0.9773, 0.4725], ["C", "1a", 0.8306, 0.4837, 0.7844], ["C", "1a", 0.8397, 0.5917, 0.8996], ["C", "1a", 0.9054, 0.9, 0.3495], ["C", "1a", 0.9301, 0.8189, 0.7448], ["C", "1a", 0.9581, 0.6615, 0.53], ["C", "1a", 1.0048, 0.5555, 0.1743], ["O", "1a", 0.1462, 0.91, 0.086], ["O", "1a", 0.2008, 0.1041, 0.9418], ["O", "1a", 0.3956, 0.8395, 0.211], ["O", "1a", 0.5513, 0.9601, 0.0984], ["O", "1a", 0.8274, 0.8822, 0.8288], ["O", "1a", 0.8293, 0.108, 0.1112], ["N", "1a", 0.4814, 0.1971, 0.8805], ["N", "1a", 0.8324, 0.7286, 0.6285], ["H", "1a", 0.0083, 0.3775, 0.6368], ["H", "1a", 0.1123, 0.8329, 0.7601], ["H", "1a", 0.1341, 0.6943, 0.5695], ["H", "1a", 0.1457, 0.1194, 0.3994], ["H", "1a", 0.2354, 0.2948, 0.1937], ["H", "1a", 0.2179, 0.3046, 0.9132], ["H", "1a", 0.3584, 0.9893, 0.6579], ["H", "1a", 0.3267, 0.2932, 0.7713], ["H", "1a", 0.307, 0.3423, 0.5508], ["H", "1a", 0.3567, 0.5337, 0.7407], ["H", "1a", 0.3699, 0.7278, 0.9443], ["H", "1a", 0.4311, 0.8563, 0.44], ["H", "1a", 0.4882, 0.0271, 0.9084], ["H", "1a", 0.4756, 0.3966, 0.9297], ["H", "1a", 0.5274, 0.6479, 0.6482], ["H", "1a", 0.5499, 0.6696, 0.2396], ["H", "1a", 0.5381, 0.6508, 0.4918], ["H", "1a", 0.5777, 0.4488, 0.2391], ["H", "1a", 0.5255, 0.7968, 0.6279], ["H", "1a", 0.6564, 0.4455, 0.5301], ["H", "1a", 0.6738, 0.181, 0.7383], ["H", "1a", 0.7055, 0.0131, 0.4791], ["H", "1a", 0.8128, 0.2724, 0.9021], ["H", "1a", 0.6785, 0.4162, 0.7389], ["H", "1a", 0.6939, 0.6092, 0.9443], ["H", "1a", 0.7565, 0.0999, 0.8437], ["H", "1a", 0.774, 0.8759, 0.2655], ["H", "1a", 0.8489, 0.3266, 0.3466], ["H", "1a", 0.843, 0.5853, 0.1572], ["H", "1a", 0.8706, 0.3625, 0.1497], ["H", "1a", 0.9275, 0.5562, 0.5016], ["H", "1a", 0.8699, 0.805, 0.0988], ["H", "1a", 0.9143, 0.6837, 0.4435], ["H", "1a", 0.996, 0.0707, 0.6795]], "relaxed_in": "r²SCAN+rVV10", "starting_structure": "a measured one from the Crystallography Open Database"}, "values": {"refractive_index_at_long_wavelengths": 1.72, "electronic_permittivity": 2.97, "refractive_index_at_589_nm": 1.76, "refractive_index_at_589_nm_by_polarisation": {"at 36° from c": 1.63, "at 51° from b": 1.81, "at 35° from a": 1.84}, "birefringence_at_long_wavelengths": 0.186, "birefringence_at_589_nm": 0.206, "abbe_number": 26, "onset_of_direct_absorption_at_1_per_μm_eV": 4.58, "onset_above_band_gap_eV": 0.0, "onset_of_direct_absorption_at_10_per_μm_eV": 5.09, "direct_absorption_at_589_nm_per_μm": 0, "efficiency_of_an_ideal_solar_cell_0.5_μm_thick_by_direct_absorption_percent": 0.0}, "ground_state": {"method": "r²SCAN+rVV10", "program": "dft", "energy_above_hull_meV_per_atom": 174, "magnetic_order": "none"}, "notes_on_the_results": {"notes": ["Every transition is moved up by 0.81 eV, which makes the least direct gap 4.58 eV, as in HSE06. That is also its band gap.", "The transition across r²SCAN+rVV10's least direct gap, at the zone-boundary point k = (0, 0.5, 0), is weak: its Kane energy 2|p|²/m is 0.10 eV, as a mean over polarisations. The first transition at that point whose mean Kane energy is 1 eV or more lies 0.70 eV higher.", "Some polarisation reaches 1 per μm at 4.58 eV, and at 5.04 eV all of them do, a spread of 0.46 eV. The first polarisation lies at 20° from a and the last at 33° from c, 75° apart. In between, the strongest absorption falls back to 0.15 per μm, at 4.97 eV.", "Up to 12 eV, the mean ε₂, smoothed, has peaks of 3.4 at 5.4 eV and 5.1 at 6.1 eV.", "The onsets share the error of HSE06's gap. In our tests on crystals other than halides to which it gave 4 to 6 eV, HSE06 missed 14 measured band gaps by 0.4 eV on average, nearly always too narrow, and 28 edges of absorption by as much, either way."]}, "run_times": {"this_property": ["HSE06 single point with band energies (77 atoms, 12 k-points, bands at 6 k-points): 57 s on 32 vCPUs (AMD EPYC).", "r²SCAN+rVV10 single point with independent-particle optics, 2 runs (77 atoms, 36 k-points): 77 s (1 k-point for the optics, 113 empty bands) and 22 min (177 empty bands) on 16 vCPUs (AMD EPYC).", "Together these used 6.7 vCPU-hours."]}}